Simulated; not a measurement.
{"formula": "C3H5N5O2", "space_group": "C2/c", "property": "Bader charges", "method": {"name": "r²SCAN+rVV10, with Bader's analysis of the density", "program": "our DFT code", "known_error": "In our tests on over 100 crystals, our DFT code's and VASP's mean charges of an element differed by 0.01 e in the median, and by about 0.3 e at most, in perchlorates, where our DFT code's match a calculation with all the electrons."}, "notes": ["Sites are numbered by element in the order of the structure's list, and are given only where an element's atoms differ by 0.05 e or more.", "A Bader charge is not an oxidation state: in a salt it's usually smaller, and in an alloy it also counts how the atoms share the space.", "Our own script averages the atoms' charges, and gives any maximum of the density on a bond between two like atoms of a non-metal or metalloid to those atoms.", "The remaining notes are on the crystal's structure and ground state.", "In a crystal of molecules, the gap in r²SCAN+rVV10 was typically 35 to 45% narrower than by G₀W₀ in our tests."], "structure": {"cell": {"a": 18.918, "b": 3.853, "c": 15.124, "beta": 92.86}, "sites": [["C", "8f", 0.0833, 0.2275, 0.445], ["C", "8f", 0.1461, 0.2106, 0.7212], ["C", "8f", 0.1839, 0.3383, 0.6413], ["H", "8f", 0.0146, 0.3907, 0.0957], ["H", "8f", 0.0297, 0.1383, 0.3296], ["H", "8f", 0.1596, 0.1949, 0.8488], ["H", "8f", 0.1883, 0.3802, 0.1434], ["H", "8f", 0.2373, 0.2309, 0.6437], ["O", "8f", 0.0945, 0.0228, 0.7168], ["O", "8f", 0.1791, 0.3218, 0.7943], ["N", "8f", 0.0316, 0.2923, 0.3837], ["N", "8f", 0.0887, 0.3668, 0.5262], ["N", "8f", 0.1403, 0.0222, 0.4311], ["N", "8f", 0.1503, 0.2367, 0.5579], ["N", "8f", 0.1819, 0.0341, 0.5033]], "relaxed_in": "r²SCAN+rVV10", "starting_structure": "a measured one from the Crystallography Open Database"}, "values": {"mean_charges_e": {"C": 1.24, "H": 0.37, "O": -1.24, "N": -0.62}, "charges_of_unlike_sites_e": {"C1": 1.62, "C2": 1.74, "C3": 0.34, "H1": 0.5, "H2": 0.48, "H3": 0.65, "H4": 0.11, "H5": 0.14, "N1": -1.3, "N2": -0.69, "N3": -0.7, "N4": -0.36, "N5": -0.04}, "mean_basin_volumes_Å3": {"C": 6.0, "H": 3.6, "O": 17.5, "N": 13.2}}, "ground_state": {"method": "r²SCAN+rVV10", "program": "our DFT code", "energy_above_hull_meV_per_atom": 235, "magnetic_order": "none"}, "notes_on_the_results": {"notes": ["The remaining notes are on the crystal's structure and ground state.", "Its volume ends 9% smaller and its cell's b ends 13% shorter than in the measured structure from which it began. The calculation leaves out thermal and zero-point expansion."]}, "run_times": {"this_property": ["Our DFT code, r²SCAN+rVV10 single point with Bader charges (60 atoms, 80 k-points): 41 s on 16 vCPUs (Intel Xeon)."]}}